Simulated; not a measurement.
{"property": "adsorption energy", "adsorbate": "ZrCp(NMe2)3", "adsorbate_name": "(cyclopentadienyl)tris(dimethylamido)zirconium", "adsorbate_formula": "C11H23N3Zr", "surface": "a free monolayer of h-BN", "series": ["Adsorption of compounds of Zr on a free monolayer of h-BN, changing the ligands", "Adsorption of ZrCp(NMe2)3 on layered materials, changing the material"], "definition": "The energy of the slab with one adsorbate, less those of the relaxed clean slab and the free adsorbate, so that a negative one means binding. It has no zero-point, thermal or spin–orbit term.", "method": "Plane-wave PAW DFT, with a dipole correction and Gaussian smearing of 0.01 eV, extrapolated to none. r²SCAN+rVV10 relaxed the slabs at a cutoff of 570 eV with the Γ point. rev-vdW-DF2, RPBE-D3, HSE06-D3 and ωB97M-V are self-consistent single points on those structures, at 510 eV (570 for ωB97M-V). D3 is the dftd3 library's, with zero damping for RPBE and Becke–Johnson damping for HSE06. The free adsorbate is in a box, at Γ, relaxed from a conformer that the learned potential OrbMol chose. The DFT code's cutoffs are the middle of a smooth edge, and its single points have its search for lower electronic states. The slab's runs have no spin, and that with the adsorbate was tested for a magnetic state.", "slab": "The sheet has the bulk crystal's lattice, and one atom is held so that it can't drift. Its cell has 25 B and 25 N, and one adsorbate on one side, which is 0.74 per nm².", "search": "The learned potential PET-MAD with D3 and another learned potential proposed poses from 240 starts and 48 further moves. DFT took a few steps in 14 trials, and went on to relax 4. The search was for the whole molecule, and didn't look for its reactions, whose products may lie much lower. A further search with PET-MAD, from 80 more starts, let the molecule's ligands slip on its metal, and DFT's trials include its best whole poses. Starts were put in contact, so a barrier may lie between the gas and a structure here.", "known_errors": "Against 9 measured energies of hydrocarbons, N₂ and CO on graphite or graphene, r²SCAN+rVV10 passed our check. It missed them by 0.01 eV on average (3% of their mean), and changes between like cases by 0.02 eV (7%). The other methods' errors in the energies were 6% in rev-vdW-DF2 and 6% in RPBE-D3. None of those adsorbates had Zr, so this case counts as unchecked. In 76 adsorptions of molecules on silicon and, less often, its oxide and nitride, mostly weak ones, the mean differences from our values corrected to CCSD(T) were 8% (0.05 eV) for r²SCAN+rVV10, 10% for rev-vdW-DF2, 12% for ωB97M-V, 15% for RPBE-D3 and 17% for HSE06-D3. In 70 random cases, two searches that were at least as thorough as this one differed by over 0.05 eV in five (by up to 1.2 eV, or about 50%), and in a sixth only one of them found a minimum with the molecule whole. So a lower structure is missed in a few per cent or more. In 25 cases, 1.3 to 2 times the area moved the energy by 0.02 eV on average (1%), and 0.19 at most. In 27 cases on nine crystalline faces, a slab half as thick again moved it by 0.01 eV on average (1%) and 0.08 at most, but on rutile TiO₂(110) the thickness moved it by up to 0.3 eV (12%).", "adsorption_energy_eV": {"r²SCAN+rVV10": -0.68, "rev-vdW-DF2": -0.63, "RPBE-D3": -0.66, "HSE06-D3": -0.74, "ωB97M-V": -0.83}, "agreement": "The 5 functionals agree on the sign. They span 0.20 eV, or 29% of r²SCAN+rVV10's value.", "log10_of_the_desorption_rate_per_s": {"about": "Only an estimate, which takes the binding energy for the barrier. Its prefactor of 1e16 per second is assumed, and could be off by two or three powers of ten. Each 0.1 eV of error in the energy is about another, and r²SCAN+rVV10 mostly binds too strongly, so the true rate is probably higher, and may lie outside the range. A reaction may come first.", "150 °C": {"r²SCAN+rVV10": 8, "range_over_the_functionals": [6, 8]}, "300 °C": {"r²SCAN+rVV10": 10, "range_over_the_functionals": [9, 10]}}, "in_r²SCAN+rVV10": {"geometry": {"about": "A bond here is a distance within 0.4 Å of the sum of two covalent radii, or 0.3 Å with H.", "binding": "No atom of it is within bonding distance of the surface, and it has no ordinary hydrogen bond.", "pair_that_comes_nearest_to_a_bond_ang": {"adsorbate H to surface B": 2.7}, "height_of_its_lowest_C_over_the_outermost_B_and_N_ang": 3.29, "its_most_changed_bonds_free_and_adsorbed_ang": {"Zr–C": [[2.567, 2.515], [2.585, 2.539], [2.561, 2.579], [2.588, 2.581]], "Zr–N": [[2.061, 2.084], [2.061, 2.069], [2.073, 2.078]]}, "largest_move_in_the_slab_but_for_H_ang": {"N": 0.05}, "shortest_distance_to_its_periodic_images_ang": 5.82}, "parts_of_the_energy_eV": {"straining_the_slab": 0.01, "straining_the_adsorbate": 0.09, "between_its_periodic_images_without_the_slab": -0.01, "joining_the_two_in_those_shapes": -0.77}, "rVV10's_term_within_the_whole_eV": -0.54, "bader_charges_e": {"net_on_the_adsorbate's_atoms": 0.0}, "dipole_of_the_free_adsorbate_debye": 0.41, "shift_of_the_vacuum_level_on_adsorption_eV": -0.04, "structure": {"about": "In Å, from the slab's nearest atom, with z along the outward normal.", "cell_ang": [[12.503, 0.0, 0.0], [-6.251, 10.828, 0.0], [0.0, 0.0, 24.0]], "adsorbate": ["Zr -3.80 -2.16 4.42", "C -3.42 -4.53 3.47", "C -3.92 -4.67 4.79", "C -2.95 -4.16 5.68", "C -1.85 -3.71 4.92", "C -2.14 -3.94 3.55", "H -3.93 -4.82 2.56", "H -4.88 -5.08 5.06", "H -3.04 -4.12 6.76", "H -0.96 -3.25 5.31", "H -1.50 -3.69 2.72", "C -6.53 -0.98 3.86", "N -5.76 -2.21 3.72", "C -6.65 -3.28 3.33", "H -6.90 -0.62 2.90", "H -7.40 -1.13 4.52", "H -5.93 -0.19 4.32", "H -7.26 -2.99 2.46", "H -7.35 -3.54 4.14", "H -6.10 -4.18 3.06", "C -3.09 0.61 3.52", "N -2.51 -0.72 3.65", "C -1.08 -0.65 3.49", "H -2.76 1.28 4.33", "H -2.79 1.08 2.57", "H -4.18 0.58 3.54", "H -0.80 -0.17 2.54", "H -0.61 -0.05 4.29", "H -0.63 -1.64 3.51", "C -5.24 -1.66 7.09", "N -4.15 -1.25 6.24", "C -3.16 -0.51 6.99", "H -5.76 -0.80 7.53", "H -4.91 -2.30 7.93", "H -5.98 -2.23 6.52", "H -3.60 0.39 7.45", "H -2.73 -1.10 7.82", "H -2.34 -0.19 6.34"], "nearest_atoms_of_the_slab": ["N 0.00 0.00 0.00", "B -1.25 -3.61 0.04", "B -1.25 0.72 0.01", "B -3.75 0.72 0.05", "B -6.25 -3.61 0.02", "N -6.25 -2.17 0.03", "N -2.50 0.00 0.03", "N -5.00 -4.33 0.03", "B -3.75 -3.61 0.04", "N -7.50 -4.33 0.00", "B -7.50 -1.44 0.03", "N -3.75 2.16 0.05", "B -5.00 -5.78 0.03", "B -8.75 -3.61 0.01", "N -2.50 -4.33 0.04", "B 0.00 -1.44 0.02", "N -7.50 0.00 0.05", "N -8.75 -2.17 0.02", "N -3.75 -6.50 0.04", "B -2.50 -5.78 0.05", "N -1.25 -2.17 0.04", "B -2.50 2.89 0.03", "N 0.00 -4.33 0.04", "N -1.25 2.16 0.02", "B -6.25 0.72 0.07", "B -2.50 -1.44 0.05", "B 1.25 0.72 0.02", "N -5.00 0.00 0.07"]}}, "orbital_levels_from_the_vacuum_eV": {"about": "A thin slab's edges differ from a thick crystal's, and may be those of either face. An empty level within 1.2 eV of the vacuum is left out.", "r²SCAN+rVV10": {"clean_slab_over_the_whole_zone": {"highest_filled": -6.03}, "free_adsorbate": {"highest_filled": -4.51}, "clean_slab_on_the_mesh": {"highest_filled": -6.44}, "with_the_adsorbate_on_the_mesh": {"highest_filled": -4.64, "shares_of_those_on_the_adsorbate": [1.0]}}, "HSE06": {"clean_slab_over_the_whole_zone": {"highest_filled": -6.57}, "free_adsorbate": {"highest_filled": -5.11}, "clean_slab_on_the_mesh": {"highest_filled": -7.0}, "with_the_adsorbate_on_the_mesh": {"highest_filled": -5.22, "shares_of_those_on_the_adsorbate": [1.0]}}}, "runs_below": "They are those on the slab with its adsorbate, and any that ran out of memory. The references' had like inputs, and are left out with their warnings. The first steps were stopped after six on purpose, which the DFT code can call a failure.", "run_times": ["run in the DFT code that needed more memory: 65 s on 8 vCPUs (AMD EPYC).", "relaxations with a learned potential, and not DFT (88 atoms): 30 s on one shared H100.", "search for poses with the learned potential PET-MAD-S 1.6.0 and D3, 2 runs (88 atoms): 1,278 to 1,310 s each on 16 vCPUs (AMD EPYC).", "r²SCAN+rVV10 first steps from several poses in the DFT code, 4 runs (88 atoms): 94 to 253 s each on 8 vCPUs (AMD EPYC).", "r²SCAN+rVV10 relaxation, 5 runs (88 atoms): 98 to 267 s each on 8 vCPUs (AMD EPYC, Intel Xeon).", "r²SCAN+rVV10 single point, 2 runs (88 atoms): 132 to 284 s each on 8 vCPUs (AMD EPYC, Intel Xeon).", "rev-vdW-DF2 and RPBE single points (88 atoms): 27 s on 8 vCPUs (AMD EPYC).", "HSE06 single point (88 atoms): 198 s on 8 vCPUs (Intel Xeon).", "ωB97M-V single point (88 atoms): 1,138 s on 8 vCPUs (Intel Xeon)."]}